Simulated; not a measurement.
{"formula": "Rb2K2RhO4", "space_group": "C2/m", "property": "Bader charges", "method": {"name": "r²SCAN, with Bader's analysis of the density", "program": "our DFT code", "known_error": "In our tests on over 100 crystals, our DFT code's and VASP's mean charges of an element differed by 0.01 e in the median, and by about 0.3 e at most, in perchlorates, where our DFT code's match a calculation with all the electrons."}, "notes": ["A Bader charge is not an oxidation state: in a salt it's usually smaller, and in an alloy it also counts how the atoms share the space.", "Our own script averages the atoms' charges, and gives any maximum of the density on a bond between two like atoms of a non-metal or metalloid to those atoms.", "The remaining notes are on the crystal's structure and ground state.", "r²SCAN can choose the wrong magnetic order, or give one to a crystal that really has none."], "caution": "The crystal's structure or ground state is in some doubt; see the notes after the results.", "values": {"mean_charges_e": {"Rb": 0.82, "K": 0.82, "Rh": 1.26, "O": -1.14}, "mean_basin_volumes_Å3": {"Rb": 25.8, "K": 19.5, "Rh": 17.1, "O": 17.1}}, "structure": {"cell": {"a": 9.072, "b": 6.382, "c": 6.383, "beta": 103.23}, "sites": [["Rb", "4i", 0.1898, 0, 0.5879], ["K", "4i", 0.3726, 0, 0.1241], ["Rh", "2a", 0, 0, 0], ["O", "8j", 0.1008, 0.2114, 0.1928]], "relaxed_in": "r²SCAN", "starting_structure": "a calculated one, made by putting other elements into a structure from the Materials Project or the Crystallography Open Database and relaxing it with the learned potential PET-OMat"}, "ground_state": {"method": "r²SCAN", "program": "our DFT code", "energy_above_hull_meV_per_atom": 0, "magnetic_order": "antiferromagnetic"}, "notes_on_the_results": {"notes": ["The basins leave out 2% of the cell, where the density is under 0.001 electrons per bohr³.", "The remaining notes are on the crystal's structure and ground state.", "Without a U, the gap in r²SCAN of a compound with moments on an open d shell can be several times too narrow.", "The ground state leaves out spin–orbit coupling, which is strong on Rh, and can change or remove the moments, and with them the order and any gap."]}, "run_times": {"this_property": ["Our DFT code, r²SCAN single point with Bader charges (18 atoms, 120 k-points, spin-polarised): 34 s on 16 vCPUs (AMD EPYC)."]}}